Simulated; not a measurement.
{"formula": "FrLiWO4", "space_group": "I-4", "property": "relaxed structure and formation energy", "method": {"name": "r²SCAN+U (U = 3 eV on W)", "program": "dft", "known_error": "On oxides and halides with a U in our tests, it missed measured formation enthalpies by 0.03 eV per atom and volumes by 1% on average."}, "notes": ["The values with spin–orbit coupling rest on a further run, with no atom moved. All the others leave it out.", "The hull is built from a list of measured and predicted phases of these elements, in the same method. Most of those were relaxed by a learned potential and then loosely by DFT, which in a few left the potential's cell as it was.", "The energies of the metals with a U, and of O₂, F₂ and Cl₂, each have a shift that is fitted to measured formation enthalpies.", "The formation energy is relative to bcc Fr (a calculated form, as the solid has never been made), bcc Li, W's fitted energy and O₂'s fitted energy.", "Our list of phases has no other structure of this formula, so none was compared.", "Nearly all the compounds of Fr from which the hull is built are copies of like elements' compounds, so a missing competing phase is likelier than usual.", "Francium has no stable isotope, so this crystal is radioactive.", "The formation energy isn't corrected for spin–orbit coupling.", "In our tests on oxides, the gap in r²SCAN with a U missed measured ones by 0.5 eV on average, and was about as often too wide as too narrow."], "structure": {"cell": {"a": 5.974, "c": 8.388}, "sites": [["Fr", "2a", 0, 0, 0], ["Li", "2c", 0, 0.5, 0.25], ["W", "2b", 0, 0, 0.5], ["O", "8g", 0.0438, 0.2391, 0.3776]], "relaxed_in": "r²SCAN+U (U = 3 eV on W)", "before_relaxation": {"source": "a guess, made by putting other elements into another crystal's structure, with its cell estimated from like compounds, by learned potentials and a fit to DFT's volumes", "space_group": "I-4", "cell": {"a": 5.905, "c": 8.541}, "sites": [["Fr", "2a", 0, 0, 0], ["Li", "2c", 0, 0.5, 0.25], ["W", "2b", 0, 0, 0.5], ["O", "8g", 0.0656, 0.24, 0.3786]]}}, "values": {"formation_energy_eV_per_atom": -2.348, "energy_above_hull_meV_per_atom": 0, "band_gap_eV": 4.96, "gap_is_direct": true, "least_direct_gap_eV": 4.96, "density_g_per_cm3": 5.3, "volume_Å3_per_atom": 21.38, "magnetic_order": "none", "band_gap_with_spin_orbit_eV": 4.95, "least_direct_gap_with_spin_orbit_eV": 4.95, "dimensions_of_bonding": 3, "is_polar": false, "nearest_neighbours_Å": {"W–O": 1.78, "Li–O": 1.91, "Fr–O": 3.3}, "neighbours": {"Fr": "12 O (4 at 3.30, 4 at 3.48 and 4 at 3.75 Å) and 4 Li at 3.65 Å", "Li": "4 O at 1.91 Å [LiO₄ tetrahedron]", "W": "4 O at 1.78 Å [WO₄ tetrahedron]", "O": "1 W at 1.78 Å, 1 Li at 1.91 Å and 3 Fr (1 at 3.30, 1 at 3.48 and 1 at 3.75 Å)"}, "shortest_distances_of_other_pairs_Å": {"Li–W": 3.65}, "lowest_mixture_of_other_formulas": [{"formula": "Fr2WO4", "space_group": "Pnma", "share_of_atoms": 0.5, "formation_energy_eV_per_atom": -2.27, "structure_is_by_analogy": true}, {"formula": "Li2WO4", "space_group": "I4_1/amd", "share_of_atoms": 0.5, "formation_energy_eV_per_atom": -2.369, "structure_is_from": "the Materials Project"}], "energy_above_that_mixture_meV_per_atom": -29}, "notes_on_the_results": {"notes": ["DFT reaches this structure both by itself and after a learned potential has taken the relaxation's first steps. No distortion of lower symmetry was looked for, except any that an order of spins or orbitals brings, so the crystal may be unstable against one.", "Through its 4 O, Li shares corners with 4 W. Through its 4 O, W shares corners with 4 Li. That count leaves out Fr.", "The relaxed crystal is itself among the listed phases, one built by analogy with a form of CsLiWO₄.", "No moments survive from a start with parallel spins.", "Occupations of the d shells' natural orbitals, out of 1 for each spin, with U = 3 eV on W: W, 0.38 × 4, 0.37 in both spins.", "The band gap is direct, at Γ."]}, "run_times": {"relaxation_and_ground_state": ["The learned potential PET-MAD, first guess at the structure, which DFT may not use (7 atoms): 11 s on 4 vCPUs (AMD EPYC).", "r²SCAN+U single point, 4 runs (7 atoms): from 12 s to 28 s (both of those: 4×4×4 k-mesh, spin-polarised) on 4 vCPUs, summing to 76 s.", "r²SCAN+U relaxation, 2 runs (7 atoms, 4×4×4 k-mesh): 36 s (5 steps) and 82 s (12 steps) on 4 vCPUs (Intel Xeon).", "r²SCAN+U single point with band energies, 2 runs (7 atoms, 7×7×7 k-mesh): 24 s (bands at 3 k-points) and 49 s (bands at 75 k-points) on 4 vCPUs (Intel Xeon).", "r²SCAN+U+SOC single point with band energies (7 atoms, 4×4×4 k-mesh, bands at 8 k-points): 49 s on 4 vCPUs (Intel Xeon).", "Together these used 22 vCPU-minutes."]}}